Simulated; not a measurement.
{"formula": "CaPt2Sn4", "space_group": "Pnma", "property": "Bader charges", "method": {"name": "r²SCAN, with Bader's analysis of the density", "program": "our DFT code", "known_error": "In our tests on over 100 crystals, our DFT code's and VASP's mean charges of an element differed by 0.01 e in the median, and by about 0.3 e at most, in perchlorates, where our DFT code's match a calculation with all the electrons."}, "notes": ["Sites are numbered by element in the order of the structure's list, and are given only where an element's atoms differ by 0.05 e or more.", "A Bader charge is not an oxidation state: in a salt it's usually smaller, and in an alloy it also counts how the atoms share the space.", "Our own script averages the atoms' charges, and gives any maximum of the density on a bond between two like atoms of a non-metal or metalloid to those atoms.", "Electrons between the atoms, as in an electride, count as an atom's unless the density has a maximum there.", "The values leave out spin–orbit coupling.", "The remaining notes are on the crystal's structure and ground state.", "r²SCAN puts grey tin, the reference for Sn, about 0.1 eV per atom too far below white tin, the metal (against the real difference in Mehl et al., arXiv:2010.07168). So a metal's formation energy can be about 0.1 eV too high for each Sn atom, as our fit to measured intermetallics also finds, with a wide scatter. That changes its energy above the hull only where elemental Sn is a competing phase."], "values": {"mean_charges_e": {"Ca": 1.38, "Pt": -1.38, "Sn": 0.35}, "charges_of_unlike_sites_e": {"Sn1": 0.61, "Sn2": 0.2, "Sn3": 0.36, "Sn4": 0.21}, "mean_basin_volumes_Å3": {"Ca": 14.1, "Pt": 25.6, "Sn": 22.6}}, "structure": {"cell": {"a": 18.652, "b": 4.448, "c": 7.514}, "sites": [["Ca", "4c", 0.1438, 0.25, 0.0329], ["Pt", "4c", 0.2146, 0.25, 0.5445], ["Pt", "4c", 0.4644, 0.25, 0.7465], ["Sn", "4c", 0.0659, 0.25, 0.4802], ["Sn", "4c", 0.307, 0.25, 0.25], ["Sn", "4c", 0.3176, 0.25, 0.8277], ["Sn", "4c", 0.4656, 0.25, 0.3731]], "relaxed_in": "r²SCAN", "starting_structure": "a calculated one from the Alexandria database"}, "ground_state": {"method": "r²SCAN", "program": "our DFT code", "energy_above_hull_meV_per_atom": 35, "magnetic_order": "none"}, "run_times": {"this_property": ["Our DFT code, r²SCAN single point with Bader charges (28 atoms, 140 k-points): 71 s on 16 vCPUs (Intel Xeon)."]}}